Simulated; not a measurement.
{"formula": "Li4Sn3Se8", "space_group": "R-3m", "property": "relaxed structure and formation energy", "method": {"name": "r²SCAN", "program": "dft", "known_error": "On compounds other than oxides and halides in our tests, it missed measured formation enthalpies by 0.06 eV per atom and volumes by 1.6% on average. Its competing phases and elements may have used any of our builds. Put on one zero, their energies agreed within 0.13 meV per atom in nine of ten, but about one magnetic run in fifty ended in another state."}, "notes": ["A learned potential took the relaxation's first steps, and DFT finished it. No distortion of lower symmetry was looked for, except any that an order of spins or orbitals brings, so the crystal may be unstable against one.", "The values with spin–orbit coupling rest on a further run, with no atom moved. All the others leave it out.", "The hull is built from a list of measured and predicted phases of these elements, in the same method. Most of those were relaxed by a learned potential and then loosely by DFT, which in a few left the potential's cell as it was.", "A label such as Li1 counts that element's sites, in the structure's order.", "The formation energy is relative to bcc Li, grey Sn and trigonal Se.", "Our list of phases has no other structure of this formula, so none was compared."], "caution": "Some of these results are doubtful; see the notes after them.", "structure": {"cell": {"a": 7.771, "c": 20.272}, "sites": [["Li", "3a", 0, 0, 0], ["Li", "3b", 0, 0, 0.5], ["Li", "6c", 0, 0, 0.3683], ["Sn", "9d", 0.5, 0, 0.5], ["Se", "6c", 0, 0, 0.2432], ["Se", "18h", 0.1602, 0.8398, 0.0897]], "relaxed_in": "r²SCAN", "before_relaxation": {"source": "a calculated one from the Alexandria database", "space_group": "R-3m", "cell": {"a": 7.835, "c": 20.452}, "sites": [["Li", "3a", 0, 0, 0], ["Li", "3b", 0, 0, 0.5], ["Li", "6c", 0, 0, 0.3686], ["Sn", "9d", 0.5, 0, 0.5], ["Se", "6c", 0, 0, 0.2435], ["Se", "18h", 0.16, 0.84, 0.0893]]}}, "values": {"formation_energy_eV_per_atom": -0.82, "energy_above_hull_meV_per_atom": 36, "cohesive_energy_eV_per_atom": 3.24, "band_gap_eV": 0.64, "gap_is_direct": false, "least_direct_gap_eV": 0.73, "density_g_per_cm3": 4.77, "volume_Å3_per_atom": 23.56, "magnetic_order": "none", "formation_energy_with_spin_orbit_eV_per_atom": -0.817, "band_gap_with_spin_orbit_eV": 0.62, "least_direct_gap_with_spin_orbit_eV": 0.67, "dimensions_of_bonding": 3, "is_polar": false, "nearest_neighbours_Å": {"Li–Se": 2.54, "Li–Li": 2.67, "Sn–Se": 2.7}, "neighbours": {"Li1": "6 Se at 2.82 Å [LiSe₆ octahedron, angles 83 to 97°]", "Li2": "2 Li at 2.67 Å and 6 Se at 2.80 Å [LiSe₆ octahedron]", "Li3": "4 Se (1 at 2.54 and 3 at 2.58 Å) and 1 Li at 2.67 Å [LiSe₄ tetrahedron, angles 103 to 115°]", "Sn": "6 Se (4 at 2.70 and 2 at 2.73 Å) [SnSe₆ octahedron]", "Se1": "1 Li at 2.54 Å and 3 Sn at 2.73 Å", "Se2": "3 Li (1 at 2.58, 1 at 2.80 and 1 at 2.82 Å) and 2 Sn at 2.70 Å"}, "shortest_distances_of_other_pairs_Å": {"Li–Sn": 3.89, "Sn–Sn": 3.89}, "lowest_mixture_of_other_formulas": [{"formula": "Li2SnSe3", "space_group": "Cc", "share_of_atoms": 0.8, "formation_energy_eV_per_atom": -0.963, "structure_is_from": "the Materials Project"}, {"formula": "SnSe2", "space_group": "P-3m1", "share_of_atoms": 0.2, "formation_energy_eV_per_atom": -0.426, "structure_is_from": "the Materials Project"}], "energy_above_that_mixture_meV_per_atom": 36}, "notes_on_the_results": {"notes": ["With a gap as narrow as this crystal's, r²SCAN can put the wrong valley lowest, as it does in Ge.", "Through its 6 Se, Li1 shares edges with 6 Sn, and corners with 12 Li (Li–Se–Li 114 to 174°). Through its 6 Se, Li2 shares faces with 2 Li, edges with 6 Sn, and corners with 6 Li (Li–Se–Li 174°). Through its 4 Se, Li3 shares a face with 1 Li, and corners with 3 Li (Li–Se–Li 114°) and 9 Sn. Through its 6 Se, Sn shares edges with 4 Li and 4 Sn, and corners with 6 Li.", "The relaxed crystal is itself among the listed phases, one from Alexandria.", "No moments survive from a start with parallel spins.", "The band gap is indirect, from a point near k = (0, 0.33, 0.67) to Γ. The least direct gap lies at Γ. Here k is in the reciprocal axes of the conventional cell.", "At its size, the gap in r²SCAN is typically 20 to 40% too narrow, by our tests, and can be under half the real one."]}, "run_times": {"relaxation_and_ground_state": ["The learned potential PET-MAD, first guess at the structure, which DFT may not use (15 atoms): 14 s on 4 vCPUs (AMD EPYC).", "r²SCAN single point, 3 runs (15 atoms): from 6 s (50 k-points) to 10 s (5×5×5 k-mesh) on 4 vCPUs, summing to 25 s.", "r²SCAN relaxation (15 atoms, 4×4×4 k-mesh, 5 steps): 6 s on 16 vCPUs (AMD EPYC).", "r²SCAN single point with band energies, 2 runs (15 atoms, 4×4×4 k-mesh): 21 s (bands at 61 k-points) and 23 s (bands at 14 k-points) on 4 vCPUs (Intel Xeon).", "r²SCAN+SOC single point with band energies (15 atoms, 50 k-points, bands at 11 k-points): 14 s on 16 vCPUs (AMD EPYC).", "Together these used 11 vCPU-minutes."]}}